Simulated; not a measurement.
{"formula": "HfPd9Sb2", "space_group": "P4/mmm", "property": "Mössbauer parameters", "of": {"nucleus": "121Sb"}, "method": {"name": "r²SCAN", "program": "dft", "known_error": "In our tests its isomer shifts missed 16 measured ones by 0.5 mm/s on average, and its quadrupole couplings missed 83 measured ones of various elements, three of them Sb's, by 10% in the median."}, "notes": ["The parameters are for atoms at rest. Velocities are for the γ ray of 37.13 keV. The coupling is eQVzz, for the ground level's tabulated quadrupole moment Q of −543 mb (Stone, IAEA, INDC(NDS)-0833, 2021).", "The isomer shift is against InSb, from the density at the nucleus by a straight line that is fitted to the measured shifts of 16 sites. In our tests that line put InSb itself at +0.47 mm/s, and not at zero. How well it ranks similar crystals hasn't been tested.", "Spin–orbit coupling is left out, which can move the gradients at and beside Hf and Sb. In our tests it moved some heavy elements' by next to nothing, and Bi's in Bi₂Se₃ by over half."], "caution": "Some of these results are doubtful; see the notes after them.", "structure": {"cell": {"a": 4.012, "c": 12.008}, "sites": [["Hf", "1a", 0, 0, 0], ["Pd", "1c", 0.5, 0.5, 0], ["Pd", "2e", 0, 0.5, 0.5], ["Pd", "2h", 0.5, 0.5, 0.3323], ["Pd", "4i", 0, 0.5, 0.1623], ["Sb", "2g", 0, 0, 0.3345]], "relaxed_in": "r²SCAN", "starting_structure": "a calculated one from the Alexandria database"}, "values": {"sites": {"Sb": {"isomer_shift_mm_per_s": 0.8, "quadrupole_coupling_mm_per_s": -1.47, "Vzz_1e21_V_per_m2": 3.35, "asymmetry": 0, "Vzz_axis": "along c"}}}, "ground_state": {"method": "r²SCAN", "program": "dft", "energy_above_hull_meV_per_atom": 46, "magnetic_order": "none"}, "notes_on_the_results": {"notes": ["At Sb, a coarser mesh of k-points changes the quadrupole coupling by 0.15 mm/s.", "By Löwdin's projections, Sb's valence shell holds 1.61 s and 3.21 p electrons, of which the p orbital along the axis of Vzz holds 1.05 electrons, and the two across it 1.08 each on average. These counts move charge from anions to cations, so they compare only between sites with like neighbours, and to about 0.03 electron. In our tests an imbalance of under 0.2 electron followed the gradient poorly. In a few test crystals an s electron was worth about −19 mm/s of shift, and a p electron +1."]}, "run_times": {"this_property": ["r²SCAN single point with electric field gradients (12 atoms, 968 k-points): 11 s on 16 vCPUs (AMD EPYC).", "r²SCAN single point with electric field gradients (12 atoms, 432 k-points): 27 s on 4 vCPUs (Intel Xeon).", "r²SCAN single point (12 atoms, 432 k-points): 57 s on 4 vCPUs (Intel Xeon).", "Together these used 8.5 vCPU-minutes."]}}